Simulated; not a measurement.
{"formula": "C10H6BrNO2", "space_group": "P-1", "property": "band gap", "method": {"name": "HSE06, without phonons or spin–orbit coupling, but for the values that name the coupling", "program": "dft", "known_error": ""}, "notes": ["HSE06's band edges were sought on its k-mesh, at points where the ground state's bands lie at or near their edges, and where its own levels pointed to a narrower gap. So a place that symmetry doesn't fix is usually taken from those bands, and is only rough.", "Coordinates of k are in the reciprocal axes of the conventional cell."], "structure": {"cell": {"a": 7.04, "b": 7.359, "c": 9.215, "alpha": 82.58, "beta": 74.35, "gamma": 90.09}, "sites": [["C", "2i", 0.0257, 0.0518, 0.2687], ["C", "2i", 0.073, 0.8141, 0.6478], ["C", "2i", 0.1192, 0.0768, 0.1195], ["C", "2i", 0.1542, 0.6987, 0.5718], ["C", "2i", 0.2439, 0.5655, 0.4812], ["C", "2i", 0.262, 0.3849, 0.5472], ["C", "2i", 0.3176, 0.6128, 0.3228], ["C", "2i", 0.3528, 0.256, 0.4579], ["C", "2i", 0.4075, 0.4842, 0.2332], ["C", "2i", 0.4253, 0.3076, 0.3018], ["H", "2i", 0.0291, 0.9161, 0.3307], ["H", "2i", 0.199, 0.972, 0.0581], ["H", "2i", 0.2072, 0.3482, 0.6692], ["H", "2i", 0.3094, 0.7522, 0.2714], ["H", "2i", 0.3703, 0.1179, 0.5079], ["H", "2i", 0.4652, 0.5214, 0.1121], ["O", "2i", 0.406, 0.7747, 0.9299], ["O", "2i", 0.461, 0.9821, 0.7323], ["N", "2i", 0.4743, 0.8254, 0.7927], ["Br", "2i", 0.1241, 0.3028, -0.0012]], "relaxed_in": "r²SCAN+rVV10", "starting_structure": "a measured one from the Crystallography Open Database"}, "values": {"band_gap_eV": 2.49, "gap_type": "indirect", "valence_top_at": "zone-boundary point k = (0.5, 0, 0)", "conduction_bottom_at": "zone-boundary point k = (0, 0.5, 0.5)", "least_direct_gap_eV": 2.59, "least_direct_gap_at": "near k = (0.42, 0.21, −0.15)", "band_gap_with_spin_orbit_eV": 2.48}, "ground_state": {"method": "r²SCAN+rVV10", "program": "dft", "energy_above_hull_meV_per_atom": 548, "band_gap_eV": 1.81, "magnetic_order": "none"}, "notes_on_the_results": {"notes": ["The gap with spin–orbit coupling is HSE06's, less the 0.01 eV that the coupling takes from the gap in r²SCAN on this structure."]}, "run_times": {"this_property": ["HSE06 single point with band energies (40 atoms, 24 k-points, bands at 5 k-points): 30 s on 32 vCPUs (Intel Xeon).", "r²SCAN single point, 2 runs (40 atoms): 8 s (24 k-points) and 19 s (96 k-points) on 16 vCPUs (Intel Xeon).", "r²SCAN single point with band energies, 3 runs (40 atoms, 24 k-points): from 16 s (bands at 45 k-points) to 24 s (bands at 107 k-points) on 16 vCPUs (Intel Xeon), summing to 62 s.", "r²SCAN+SOC single point with band energies (40 atoms, 24 k-points, with a search for the band edges over many further k-points): 34 s on 16 vCPUs (Intel Xeon).", "Together these used 49 vCPU-minutes.", "Of these, the runs added for a study of the band edges with spin–orbit coupling (methods run: r²SCAN, r²SCAN+SOC) used 33 vCPU-minutes.", "A calculation may also rest on runs that weren't added for it."]}}